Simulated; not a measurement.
{"material": "amorphous AlN", "nominal_atomic_percent": {"Al": 50.0, "N": 50.0}, "how_its_cells_were_made": "The learned potential PET-MAD-S 1.6 cooled 6 melts of about 100 atoms (starting temperature 3400 to 3800 K) at 75 to 83 K/ps, with its pressure corrected to DFT's, to 45% of their starting temperature, and then to 300 K in a few ps. VASP, in r²SCAN+rVV10 without spin, then relaxed each glass's atoms and volume at 0 K. Springs kept the hot anions from pairing. So fast a quench leaves more disorder than a real glass has, and the composition may really crystallise or unmix.", "cell": "Number 5 of 6. One cell's values scatter about the glass's.", "atoms_in_the_cell": {"Al": 50, "N": 50}, "structure": {"method": "A learned potential's quench, last relaxed in r²SCAN+rVV10 by our DFT code.", "cubic_cell_side_angstrom": 10.333, "positions_angstrom": {"Al": [[9.7, 7.96, 6.92], [6.0, 7.72, 0.17], [0.12, 5.95, 4.55], [4.96, 3.35, 10.25], [3.31, 8.91, 1.04], [3.24, 9.76, 3.75], [4.87, 5.0, 4.63], [2.25, 3.77, 4.38], [1.6, 2.43, 7.13], [2.38, 6.85, 4.04], [4.25, 3.08, 6.88], [0.5, 5.38, 8.67], [6.1, 10.28, 4.3], [9.57, 3.05, 5.08], [8.35, 5.4, 6.49], [0.16, 3.87, 2.23], [9.31, 2.54, 7.95], [1.92, 7.78, 7.31], [8.27, 9.56, 1.17], [4.47, 8.81, 8.5], [2.48, 1.63, 1.75], [3.33, 6.33, 9.89], [7.82, 4.85, 3.47], [9.42, 9.81, 8.82], [5.5, 0.01, 0.95], [5.28, 5.84, 7.87], [7.2, 9.36, 6.5], [6.74, 0.12, 8.85], [8.73, 6.73, 1.35], [9.46, 0.3, 5.1], [7.03, 4.0, 8.1], [7.93, 4.49, 0.52], [7.96, 7.7, 4.32], [4.05, 0.14, 6.64], [8.26, 6.8, 8.76], [3.14, 4.41, 2.01], [4.56, 1.98, 3.86], [5.81, 5.32, 1.54], [7.2, 2.17, 2.43], [7.07, 2.48, 5.41], [1.05, 6.44, 1.33], [4.52, 7.83, 5.75], [1.48, 3.19, 10.27], [10.11, 8.68, 3.4], [10.11, 0.77, 1.68], [5.31, 7.57, 3.26], [2.65, 5.48, 6.61], [3.92, 1.21, 9.33], [7.71, 1.95, 10.13], [0.7, 8.27, 9.93]], "N": [[3.42, 8.74, 6.96], [0.68, 3.38, 8.57], [8.26, 3.55, 9.38], [0.6, 8.79, 8.11], [3.99, 9.84, 9.95], [8.01, 3.03, 3.91], [0.71, 2.26, 1.37], [2.23, 6.08, 8.34], [8.29, 1.14, 1.37], [6.28, 8.41, 4.86], [4.29, 0.42, 4.86], [1.5, 6.68, 5.71], [5.8, 0.97, 2.74], [3.7, 8.05, 4.1], [2.7, 10.21, 2.14], [3.22, 5.25, 3.7], [8.19, 3.48, 6.6], [8.57, 5.98, 4.76], [4.47, 6.02, 6.19], [8.44, 8.17, 2.52], [9.65, 6.16, 7.51], [4.85, 7.15, 9.12], [1.5, 4.7, 1.17], [8.42, 1.0, 8.63], [5.68, 9.88, 7.48], [10.23, 0.15, 3.42], [9.98, 6.67, 10.22], [9.31, 8.68, 5.25], [6.49, 3.58, 1.3], [0.0, 1.75, 6.23], [5.16, 3.93, 8.32], [8.22, 8.57, 7.92], [3.12, 2.75, 3.06], [0.44, 4.11, 4.13], [6.87, 9.34, 0.02], [5.82, 1.51, 9.87], [7.18, 6.27, 0.38], [3.21, 2.46, 0.16], [7.07, 5.82, 7.7], [5.03, 8.31, 1.64], [7.49, 0.61, 5.4], [2.59, 3.71, 6.19], [0.76, 7.07, 3.09], [2.22, 7.57, 0.46], [3.32, 1.55, 7.58], [5.31, 3.16, 5.22], [4.25, 5.07, 0.67], [8.97, 4.96, 1.98], [6.07, 5.79, 3.34], [9.98, 9.62, 0.33]]}}, "density": {"method": "The volume that VASP's r²SCAN+rVV10 gave after the learned potential's quench.", "known_error": "It was 4% from the measured density (root mean square) in 45 oxide glasses and dense films.", "g_per_cm3": 3.08}, "thermal_conductivity": {"method": "Calculated by the harmonic theory of Allen and Feldman, in r²SCAN+rVV10 without spin, by our plane-wave PAW DFT code. That relaxed the cell's atoms again at its volume, to 0.003 eV/Å, and found its force constants by perturbation theory, at 500 eV and Γ. They were interpolated to 4×4×4 wavevectors, with the long-ranged forces of the Born charges. A mode's diffusivity sums its couplings to the others by the heat flux, and we gave that sum's delta function a Gaussian's standard deviation of 1.7 meV, which is four spacings of the lower half of the modes. The modes have Bose–Einstein statistics, and the structure is frozen at every temperature. Anharmonicity, the long free paths of sound waves, any electrons' heat and a film's interfaces are left out.", "known_error": "It usually reads low, and it failed its check on films. For about 55 bulk oxide glasses at room temperature, it gave a median 0.8 of the measured value, and 0.65 to 1.1 for eight in ten. About a quarter of those were measured as diffusivities, which we multiplied by our own heat capacities. For 19 oxide and nitride films the median was 0.8 too, but that range was 0.5 to 1.6, and it predicted the changes between one laboratory's films no better than assuming none. In–Zn and In–Ga–Zn oxides read 0.45 to 0.75, and no oxide of Hf or Zr could be checked. Other temperatures are nearly unchecked, and the cold values can be much lower still, as Si₃N₄'s was at 100 K.", "cautions": ["Some of these results are doubtful; see the notes after them."], "at_300_k_w_per_m_k": 1.62, "along_x_y_and_z_at_300_k_w_per_m_k": [1.56, 1.62, 1.69], "by_temperature_w_per_m_k": {"100 K": 0.592, "150 K": 0.972, "200 K": 1.26, "250 K": 1.47, "300 K": 1.62, "400 K": 1.82, "500 K": 1.93, "600 K": 1.99}, "notes_on_the_results": {"cautions": ["In this cell, halving or doubling the Gaussian changes the value at 100 K by 21%."]}}, "dielectric_response": {"method": "Perturbation theory in r²SCAN+rVV10 by our DFT code, on a shifted 2×2×2 mesh, with the ions' part from the harmonic modes at Γ. One soft mode can dominate that part in a cell.", "known_error": "These weren't themselves checked against measurements. In 356 oxide cells both constants were a median 2% above those of a method in VASP, whose static constant erred by about 25% against measured oxides. That one was 1.6 to 1.8 times too high for five of nine films with much La or Zr, and only 0.4 to 0.6 of the four highest measured constants, those of Nb₂O₅, SrTa₂O₆, LaLuO₃ and a bismuth borate.", "electronic_dielectric_constant": 4.43, "static_dielectric_constant": 10.5, "mean_born_charges_e": {"Al": 2.6, "N": -2.6}}, "run_times": ["r²SCAN+rVV10 relaxation, perturbation theory with a field and Allen–Feldman sums in our DFT code (100 atoms): 351 s on 16 vCPUs (AMD EPYC)."]}